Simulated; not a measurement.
{"formula": "BaPt3Si", "space_group": "P4mm", "property": "Bader charges", "method": {"name": "r²SCAN, with Bader's analysis of the density", "program": "our DFT code", "known_error": "In our tests on over 100 crystals, our DFT code's and VASP's mean charges of an element differed by 0.01 e in the median, and by about 0.3 e at most, in perchlorates, where our DFT code's match a calculation with all the electrons."}, "notes": ["Sites are numbered by element in the order of the structure's list, and are given only where an element's atoms differ by 0.05 e or more.", "A Bader charge is not an oxidation state: in a salt it's usually smaller, and in an alloy it also counts how the atoms share the space.", "Our own script averages the atoms' charges, and gives any maximum of the density on a bond between two like atoms of a non-metal or metalloid to those atoms.", "Electrons between the atoms, as in an electride, count as an atom's unless the density has a maximum there.", "The values leave out spin–orbit coupling."], "structure": {"cell": {"a": 4.25, "c": 5.462}, "sites": [["Ba", "1a", 0, 0, 0], ["Pt", "1b", 0.5, 0.5, 0.1309], ["Pt", "2c", 0.5, 0, 0.493], ["Si", "1b", 0.5, 0.5, 0.7005]], "relaxed_in": "r²SCAN", "starting_structure": "a calculated one, made by putting other elements into a structure from the Materials Project or the Crystallography Open Database and relaxing it with the learned potential PET-OMat"}, "values": {"mean_charges_e": {"Ba": 1.32, "Pt": -0.92, "Si": 1.46}, "charges_of_unlike_sites_e": {"Pt1": -1.03, "Pt2": -0.87}, "mean_basin_volumes_Å3": {"Ba": 21.6, "Pt": 22.5, "Si": 9.5}}, "ground_state": {"method": "r²SCAN", "program": "our DFT code", "energy_above_hull_meV_per_atom": 21, "magnetic_order": "none"}, "run_times": {"this_property": ["Our DFT code, r²SCAN single point with Bader charges (5 atoms, 864 k-points): 29 s on 4 vCPUs (AMD EPYC)."]}}